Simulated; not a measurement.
{"formula": "TlAgS", "space_group": "Pnma", "property": "dielectric response", "method": {"name": "r²SCAN perturbation theory, at 0 K", "program": "dft"}, "notes": ["In our tests on crystals that have gaps under 1.5 eV and no Pb or Bi, the electronic permittivity was up to 40% off.", "The indices and the reflectance, at normal incidence, hold well below the gap and above the vibrations, and the polarisability is by Clausius and Mossotti's relation. A single permittivity is a mean over directions, and the single index and the reflectance follow from the mean electronic permittivity. The principal indices are listed lowest first, and the birefringence is their spread.", "Tensors have x along a and y in the plane of a and b, and a Born tensor is that of the atom at its site's listed position, with a row for each direction of the field.", "The listed frequencies are harmonic, at Γ and transverse, with each degenerate set given once. Stability away from Γ wasn't calculated.", "The values leave out spin–orbit coupling.", "The remaining notes are on the crystal's structure and ground state.", "r²SCAN puts Cu's and Ag's filled d levels too high, so such a compound's gap is typically 0.6 to 1.1 eV too narrow, and can close."], "caution": "Some of these results are doubtful; see the notes after them.", "values": {"static_permittivity": 29.6, "electronic_permittivity": 10.5, "ionic_permittivity": 19.2, "refractive_index": 3.24, "principal_refractive_indices": [3.062, 3.297, 3.34], "birefringence": 0.277, "reflectance_below_the_gap": 0.279, "electronic_polarisability_Å3_per_formula_unit": 13.2, "static_permittivity_tensor": [[32.7, 0, 0], [0, 30.9, 0], [0, 0, 25.2]], "electronic_permittivity_tensor": [[9.38, 0, 0], [0, 11.2, 0], [0, 0, 10.9]], "born_charges_e": [{"site": "Tl", "mean": 2.18, "tensor": [[2.53, 0, -0.04], [0, 2.05, 0], [-0.08, 0, 1.98]]}, {"site": "Ag", "mean": 0.93, "tensor": [[0.04, 0, 0.42], [0, 1.41, 0], [0.16, 0, 1.33]]}, {"site": "S", "mean": -3.11, "tensor": [[-2.57, 0, 0.14], [0, -3.46, 0], [-0.13, 0, -3.31]]}], "infrared_active_frequencies_cm-1": [33, 43, 46, 55, 56, 65, 83, 110, 123, 200, 208, 265], "permittivity_that_each_adds": [1.2, 0.59, 4.68, 2.17, 0.05, 0.07, 5.02, 1.51, 0.07, 1.89, 1.91, 0.0], "other_optical_frequencies_cm-1": [25, 27, 32, 33, 35, 37, 43, 43, 47, 50, 51, 53, 63, 103, 104, 156, 206, 218, 248, 255, 258], "highest_polar_longitudinal_frequency_cm-1": 265}, "structure": {"cell": {"a": 9.235, "b": 4.4, "c": 7.181}, "sites": [["Tl", "4c", -0.0011, 0.25, 0.2279], ["Ag", "4c", 0.2349, 0.25, 0.5721], ["S", "4c", 0.3053, 0.25, 0.9105]], "relaxed_in": "r²SCAN", "starting_structure": "a calculated one from the Materials Project"}, "ground_state": {"method": "r²SCAN", "program": "dft", "energy_above_hull_meV_per_atom": 13, "magnetic_order": "none"}, "notes_on_the_results": {"notes": ["The k-mesh may be coarse for the vibrations. It wasn't refined further, since a small error in their forces would change the static permittivity by under 4%.", "The least direct gap is only 0.66 eV in r²SCAN, whose gaps are usually too narrow, so the electronic permittivity and the figures that grow with it may be too large. In our tests r²SCAN's ε∞ was 7% above measurement in GaAs, but 29% in Cu₂O, whose band edge has d states.", "Of the 19.2 that the ions add to the mean permittivity, 5.02 comes from the vibration at 83 cm⁻¹ (kinetic energy 59% S, 26% Ag and 15% Tl), 4.68 from that at 46 cm⁻¹ (48% Ag, 41% Tl and 12% S) and 2.17 from that at 55 cm⁻¹ (48% Tl and 43% Ag). The lowest vibration that adds 0.1 or more is at 33 cm⁻¹ (98% Tl), and adds 1.20. The polar vibrations' mean frequency, weighted by what each adds and taken over inverse squares, is 60 cm⁻¹.", "The lowest optical vibration's kinetic energy is 81% Tl and 16% Ag, and the highest one's 97% S.", "The structure's symmetry forbids piezoelectricity.", "The remaining notes are on the crystal's structure and ground state.", "The crystal's relaxation moved far from the starting structure."], "on_the_method": {"known_error": "In our tests against measurements, in r²SCAN, electronic permittivities over 5, in transition metals' compounds, were typically 16% too high (12 crystals), and static ones from 20 to 40 were 16% off (20, mostly measured at room temperature)."}}, "run_times": {"this_property": ["r²SCAN DFPT Γ-point phonons, permittivity and Born charges with their ground state (12 atoms, 144 k-points, further k-points of its own for the field's response): 2.1 min on 16 vCPUs (AMD EPYC)."]}}